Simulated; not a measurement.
{"material": "amorphous SiO₂/largely crystalline HfO₂ with an oxide layer of 50% Bi and 50% Sc, at 3.6×10¹⁴ cations/cm²", "family": "thinner and thicker dipole layers between amorphous silica and largely crystalline hafnia", "design": {"dopant": "Sc", "codopant": "Bi", "share": 50, "cations": 4}, "added_cations_1e14_per_cm2": {"Bi": 1.81, "Sc": 1.81}, "method": "Learned potentials made this structure. NEP89 quenched the two films, and PET-MAD relaxed them, and then, with every mass set to 25 u, melted the middle of the stack at 5000 K, held it at 3200 K for 4.5 ps, cooled it to 1400 K in 9 ps and then to 100 K, and relaxed it. r²SCAN at 500 eV (PAW, Γ point, dipole correction) then relaxed it for up to 12 steps, towards 0.12 eV/Å. Atoms tagged 0 stayed where the potentials put them, and those tagged 2 moved as one body. The undoped stacks' and crystalline oxides' values were calculated beforehand in the DFT code, with the same PAW files. A threshold shift is the vacuum step of a blank, which is the same stack with a layer of HfO₂, less this stack's. The blank's layer has as many cations as this one. What HSE06 adds to the blank is taken from a blank with eight. No cell was tested for whether bonds still join the silica to the hafnia.", "check_against_measurements": "At this dose the method failed its check. With La, Al and Y, mean shifts from the blank were 0.165 V off, where predicting no shift gives 0.166, though the three came out in the measured order. From the stack with no layer, which wasn't the check's zero, they were 0.05 V off. The measured values were interpolated or scaled from other doses, and the other elements and quantities are unchecked at this one. No measured shift was compared for Bi. Measured with Sc alone, in other stacks: −0.05 V for a whole film of its oxide, with fixed charge taken out (Adachi et al., ECS Transactions 11(4), 157, 2007).", "limits": "There is no silicon channel, gate metal or fixed charge, and the layer was put at the interface by hand. The potentials have no explicit long-range electrostatics. PET-MAD's energies favour large dipoles more than r²SCAN's do, so it probably exaggerates differences between layers. The slab's free faces can set its gap. The melt's height is fixed by an assumed volume for each oxide, which the added thickness mostly repeats.", "note": "This is one small glass. Its step scatters from glass to glass by 0.6 to 1.2 V, depending on the layer, so only the mean of many is a prediction. A state's shares are as the DFT code divides it among the atoms, and another division would give other shares.", "zero_of_the_shifts": "The blank only adds HfO₂ to HfO₂, which should shift nothing, yet its vacuum step lies 0.21 ± 0.05 V from that of the stack with no layer, for an unknown cause. So the zero of these shifts is unsure by about that much, and those from the blank were mostly more negative than the measured ones.", "threshold_shift_of_all_cells_V": {"mean": -0.332, "standard_error": 0.062, "cells": 126, "mean_from_the_stack_with_no_layer": -0.119}, "r2SCAN": {"vacuum_step_hafnia_less_silica_eV": -1.015, "slab_gap_eV": 4.204, "highest_filled_state_shares": {"O": 0.94, "Si": 0.02, "Hf": 0.02, "Bi": 0.01, "Sc": 0.01}, "lowest_empty_state_shares": {"O": 0.41, "Si": 0.01, "Hf": 0.17, "Bi": 0.33, "Sc": 0.07}, "threshold_shift_V": -0.298, "largest_force_left_eV_per_angstrom": 0.061, "dopants": {"Bi": {"effective_coordination_number": 2.93, "oxygen_bond_angstrom": 2.102, "share_of_its_oxygens_on_Si": 0.17, "share_of_its_oxygens_on_Hf": 0.5}, "Sc": {"effective_coordination_number": 4.99, "oxygen_bond_angstrom": 2.084, "share_of_its_oxygens_on_Si": 0.11, "share_of_its_oxygens_on_Hf": 0.67}}, "Si_O_Si_bridges": 45, "oxygens_on_one_Si": 6, "O_O_bonds": 0}, "structure_from_the_learned_potentials": {"cell_angstrom": [10.5, 10.5, 28.0], "elements": "O Si O Si O O O Si Si Si Si O O O O O O O Si O O O O O O O O Si Si O O O Si Si Si Si O O O O O Si O Si Si O O Si O O O Si Si Si O O Si O O O O O O O O O O Si Si O O Si O O O O Hf O Hf O Hf O O O O O O O Hf O O O O Hf O Hf Hf Hf Hf Hf O O O O O O O O Hf Hf O O O O O O O O Hf Hf O O Hf O Hf O O Hf O Hf O Hf O O Hf O Hf O Hf Hf O Hf O O O Bi O O Sc O O Sc Bi O", "tags": "1110001101110111100011001101110100101100111100011110000000010000010000011221121111111212211212212211222212111121112221121222222221121121221211221111111111", "positions_angstrom": [[8.53, 6.345, 12.067], [3.467, 2.367, 11.992], [6.674, 2.536, 10.041], [8.991, 2.382, 6.417], [5.299, 9.043, 7.316], [9.316, 6.219, 5.331], [2.733, 1.365, 12.97], [8.419, 0.395, 11.62], [4.609, 7.704, 7.899], [2.135, 5.022, 11.388], [6.605, 2.692, 11.67], [1.762, 10.192, 10.501], [9.418, 9.768, 7.678], [9.972, 10.439, 11.992], [7.246, 5.312, 9.914], [3.091, 6.368, 11.413], [4.401, 5.128, 9.597], [3.86, 3.095, 8.204], [1.38, 1.75, 6.776], [6.755, 5.609, 5.323], [2.854, 3.872, 12.271], [4.572, 7.696, 9.529], [10.026, 8.776, 5.33], [5.055, 3.831, 6.064], [6.966, 4.19, 12.215], [8.598, 0.809, 10.039], [8.08, 2.36, 7.77], [4.48, 6.44, 10.555], [10.067, 6.477, 11.413], [0.351, 7.887, 11.813], [10.437, 7.407, 7.528], [7.78, 1.758, 12.292], [5.292, 5.45, 5.997], [2.692, 6.386, 6.348], [2.576, 0.776, 9.514], [8.342, 5.941, 8.956], [5.755, 6.475, 11.599], [9.768, 5.972, 9.864], [0.071, 2.704, 6.689], [8.96, 0.892, 5.712], [1.963, 4.459, 9.863], [9.78, 7.62, 15.677], [0.651, 5.368, 11.976], [0.432, 9.422, 11.141], [9.948, 10.167, 6.18], [8.339, 5.241, 7.516], [8.464, 3.611, 5.498], [7.523, 1.531, 9.064], [7.895, 4.426, 16.993], [2.802, 0.957, 16.957], [5.093, 2.384, 12.175], [4.161, 2.634, 6.682], [5.199, 0.071, 7.831], [8.218, 5.172, 5.897], [0.951, 0.298, 6.177], [2.693, 2.35, 6.01], [10.4, 7.28, 5.898], [2.547, 5.174, 7.441], [3.906, 0.121, 8.809], [10.214, 8.959, 9.817], [8.208, 7.57, 8.797], [5.4, 6.366, 7.364], [3.919, 6.022, 5.313], [6.625, 0.3, 8.538], [1.715, 1.569, 8.339], [3.107, 1.942, 10.487], [4.995, 1.237, 6.705], [9.597, 8.398, 8.528], [3.162, 4.442, 8.769], [3.12, 7.67, 7.242], [1.366, 6.71, 5.496], [7.154, 5.619, 11.507], [8.386, 7.257, 16.522], [1.897, 9.716, 22.682], [1.898, 6.218, 22.687], [10.481, 3.967, 16.798], [4.021, 4.522, 18.556], [1.896, 2.715, 22.683], [2.942, 0.709, 14.813], [0.213, 6.144, 18.793], [4.145, 0.964, 18.577], [0.08, 8.23, 17.054], [2.991, 6.275, 18.8], [5.482, 6.217, 19.022], [5.451, 1.146, 17.032], [4.302, 4.468, 20.673], [1.631, 9.898, 15.25], [9.552, 4.474, 20.672], [3.048, 7.967, 22.258], [5.465, 9.773, 18.981], [0.188, 9.707, 19.053], [9.556, 7.966, 20.673], [9.587, 8.809, 14.666], [3.044, 0.966, 22.255], [6.823, 0.969, 20.869], [1.538, 6.275, 17.221], [0.462, 9.716, 21.153], [5.713, 6.218, 21.157], [4.158, 7.993, 18.508], [9.271, 7.943, 18.612], [9.549, 0.972, 20.67], [1.577, 4.468, 20.868], [9.588, 9.72, 22.621], [9.586, 2.72, 22.623], [8.149, 6.214, 18.86], [9.59, 6.218, 22.629], [7.278, 9.989, 15.207], [7.356, 9.756, 12.031], [1.555, 9.724, 17.293], [9.328, 4.39, 18.48], [6.827, 4.469, 20.867], [0.293, 6.365, 15.486], [0.214, 2.687, 18.988], [2.521, 4.535, 17.052], [4.298, 0.967, 20.673], [7.149, 6.217, 22.686], [4.339, 9.719, 22.631], [5.488, 2.743, 19.051], [6.736, 2.755, 17.457], [8.294, 0.968, 22.254], [2.675, 7.934, 16.986], [4.339, 6.215, 22.626], [8.298, 7.967, 22.257], [1.582, 7.967, 20.867], [3.045, 4.465, 22.257], [7.146, 2.72, 22.684], [6.829, 7.966, 20.869], [5.709, 2.719, 21.157], [7.148, 9.716, 22.683], [9.316, 0.933, 18.569], [2.981, 9.721, 18.756], [5.71, 9.717, 21.158], [8.028, 1.164, 16.95], [8.186, 9.591, 18.41], [0.459, 2.718, 21.154], [8.177, 2.722, 18.899], [8.296, 4.468, 22.256], [1.573, 0.967, 20.866], [1.545, 2.672, 17.318], [0.461, 6.219, 21.157], [9.524, 1.909, 14.468], [6.742, 6.145, 17.397], [4.304, 7.973, 20.676], [4.336, 2.717, 22.625], [2.99, 2.72, 18.767], [0.099, 3.618, 14.575], [5.426, 4.498, 17.068], [4.603, 10.248, 14.35], [9.234, 0.25, 15.335], [5.671, 7.926, 17.052], [1.782, 2.53, 15.257], [6.598, 9.926, 17.128], [6.203, 9.059, 13.725], [0.139, 0.844, 17.031]]}, "structure_after_r2SCAN": {"cell_angstrom": [10.5, 10.5, 28.0], "elements": "O Si O Si O O O Si Si Si Si O O O O O O O Si O O O O O O O O Si Si O O O Si Si Si Si O O O O O Si O Si Si O O Si O O O Si Si Si O O Si O O O O O O O O O O Si Si O O Si O O O O Hf O Hf O Hf O O O O O O O Hf O O O O Hf O Hf Hf Hf Hf Hf O O O O O O O O Hf Hf O O O O O O O O Hf Hf O O Hf O Hf O O Hf O Hf O Hf O O Hf O Hf O Hf Hf O Hf O O O Bi O O Sc O O Sc Bi O", "tags": "1110001101110111100011001101110100101100111100011110000000010000010000011221121111111212211212212211222212111121112221121222222221121121221211221111111111", "positions_angstrom": [[8.559, 6.365, 12.048], [3.546, 2.268, 12.028], [6.748, 2.521, 10.06], [8.991, 2.382, 6.417], [5.299, 9.043, 7.316], [9.316, 6.219, 5.331], [3.09, 1.16, 13.063], [8.58, 0.4, 11.614], [4.609, 7.704, 7.899], [2.139, 4.929, 11.417], [6.7, 2.679, 11.684], [1.806, 10.101, 10.419], [9.418, 9.768, 7.678], [10.152, 10.495, 11.978], [7.257, 5.303, 9.913], [3.12, 6.251, 11.44], [4.416, 5.115, 9.575], [3.86, 3.095, 8.204], [1.38, 1.75, 6.776], [6.755, 5.609, 5.323], [2.784, 3.728, 12.327], [4.563, 7.668, 9.536], [10.026, 8.776, 5.33], [5.055, 3.831, 6.064], [7.08, 4.174, 12.219], [8.661, 0.807, 10.026], [8.08, 2.36, 7.77], [4.495, 6.402, 10.564], [10.1, 6.446, 11.395], [0.415, 7.85, 11.773], [10.437, 7.407, 7.528], [7.857, 1.71, 12.311], [5.292, 5.45, 5.997], [2.692, 6.386, 6.348], [2.58, 0.759, 9.507], [8.342, 5.941, 8.956], [5.773, 6.43, 11.603], [9.782, 5.957, 9.848], [0.071, 2.704, 6.689], [8.96, 0.892, 5.712], [1.985, 4.396, 9.881], [11.091, 7.411, 15.85], [0.657, 5.32, 11.974], [0.49, 9.386, 11.112], [9.948, 10.167, 6.18], [8.339, 5.241, 7.516], [8.464, 3.611, 5.498], [7.558, 1.511, 9.066], [9.217, 4.162, 17.148], [4.053, 0.771, 17.047], [5.162, 2.455, 12.137], [4.161, 2.634, 6.682], [5.199, 0.071, 7.831], [8.218, 5.172, 5.897], [0.951, 0.298, 6.177], [2.693, 2.35, 6.01], [10.4, 7.28, 5.898], [2.547, 5.174, 7.441], [3.906, 0.121, 8.809], [10.134, 8.963, 9.853], [8.208, 7.57, 8.797], [5.4, 6.366, 7.364], [3.919, 6.022, 5.313], [6.625, 0.3, 8.538], [1.715, 1.569, 8.339], [3.087, 1.88, 10.54], [4.995, 1.237, 6.705], [9.597, 8.398, 8.528], [3.162, 4.442, 8.769], [3.12, 7.67, 7.242], [1.366, 6.71, 5.496], [7.189, 5.607, 11.507], [9.717, 6.99, 16.698], [3.251, 9.455, 22.835], [3.252, 5.958, 22.839], [11.819, 3.863, 17.033], [5.353, 4.265, 18.716], [3.249, 2.455, 22.836], [3.877, 0.646, 14.84], [1.539, 5.907, 18.981], [5.434, 0.72, 18.715], [1.403, 7.967, 17.227], [4.303, 6.018, 18.96], [6.805, 5.959, 19.17], [6.757, 0.871, 17.213], [5.656, 4.208, 20.826], [2.926, 9.602, 15.376], [10.906, 4.213, 20.825], [4.402, 7.706, 22.411], [6.784, 9.504, 19.131], [1.527, 9.467, 19.195], [10.909, 7.705, 20.826], [10.837, 8.651, 14.909], [4.398, 0.706, 22.408], [8.177, 0.708, 21.022], [2.846, 6.002, 17.392], [1.816, 9.456, 21.306], [7.067, 5.957, 21.31], [5.47, 7.735, 18.656], [10.6, 7.671, 18.783], [10.902, 0.712, 20.823], [2.931, 4.208, 21.021], [10.942, 9.46, 22.774], [10.94, 2.46, 22.776], [9.456, 5.953, 19.03], [10.944, 5.957, 22.781], [8.335, 9.773, 15.265], [7.685, 9.637, 12.045], [2.862, 9.486, 17.399], [10.618, 4.142, 18.674], [8.181, 4.209, 21.02], [1.612, 6.171, 15.595], [1.534, 2.425, 19.145], [3.868, 4.28, 17.217], [5.652, 0.707, 20.826], [8.503, 5.957, 22.839], [5.693, 9.458, 22.783], [6.813, 2.496, 19.202], [8.042, 2.486, 17.606], [9.648, 0.708, 22.407], [3.983, 7.665, 17.14], [5.693, 5.955, 22.779], [9.652, 7.706, 22.41], [2.936, 7.707, 21.02], [4.398, 4.205, 22.41], [8.5, 2.459, 22.837], [8.183, 7.706, 21.022], [7.063, 2.458, 21.309], [8.502, 9.456, 22.836], [10.645, 0.643, 18.709], [4.305, 9.488, 18.854], [7.064, 9.456, 21.31], [9.3, 0.844, 17.101], [9.509, 9.311, 18.579], [1.813, 2.458, 21.306], [9.497, 2.437, 19.025], [9.65, 4.208, 22.409], [2.927, 0.707, 21.019], [2.836, 2.458, 17.498], [1.815, 5.958, 21.31], [10.574, 1.812, 14.646], [8.063, 5.881, 17.547], [5.658, 7.713, 20.828], [5.69, 2.457, 22.778], [4.3, 2.467, 18.935], [1.179, 3.522, 14.799], [6.749, 4.236, 17.226], [5.658, 10.553, 14.299], [10.283, 0.076, 15.399], [6.973, 7.659, 17.197], [2.904, 2.443, 15.41], [7.9, 9.644, 17.314], [6.942, 9.003, 13.922], [1.413, 0.604, 17.146]]}, "run_times": ["melt and quench of 2 cells with the learned potential PET-MAD, 64 runs (154 atoms): 2,175 to 4,203 s each on 4 vCPUs (AMD EPYC, Intel Xeon).", "r²SCAN relaxation, 128 runs (154 atoms): 75 to 1,168 s each on 16 vCPUs (AMD EPYC, Intel Xeon).", "HSE06 single point, 4 runs (154 atoms): 345 to 671 s each on 16 vCPUs (AMD EPYC, Intel Xeon)."]}